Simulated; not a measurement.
{"series": "Bi through sheets with a six-atom hole (one ring) whose 6 rim atoms each carry one H", "what_changes": "the sheet", "about": "These values are gathered from the members' own records, and the series may have further members that aren't given here. A pair of members is compared in the methods that have both. The methods disagree on it if two put it in opposite orders, each by more than any stated margin, and it's otherwise too close to tell if one is within that margin. Signs are counted likewise. A percentage is null where the mean size is within the margin. Agreement between methods doesn't show that they're right.", "quantities": [{"quantity": "the barrier for one neutral atom to pass through, from where it lands on the upper face (0 where it falls into the opening; a low one can hide a deep trap, as it leaves out the energy to get away), in eV", "methods_and_checks": ["Plane-wave PAW DFT in our DFT code, on a neutral, free-standing sheet. r²SCAN+rVV10 (in TaS₂ and NbS₂, rev-vdW-DF2) relaxed the minima and paths, which the learned potential PET-MAD-S 1.6 proposed, and the other functionals are single points at its structures. The barriers are unchecked, as we found no measured one for a metal's passage through a known opening. Against related measurements, mostly on supported sheets or bulk crystals, r²SCAN+rVV10 missed two of our marks. Taking a top under the free atom's energy plus 0.3 eV as passable, it gave 4 of 5 reported outcomes (3 of them inferred with DFT's help), but not the only one that was blocked, Au at bilayer silica. For K on graphene it gave a binding 46% (0.46 eV) stronger, and a height just over 7% lower, than those on graphite, against marks of 25% and 7%. It met our marks on 6 bond lengths in graphene's holes (1.2% off on average; 4 are EXAFS fits of N-doped carbon powders) and on adatoms' sites and magnetism (5 of 6 right, but not Co's site). The search can miss a lower path or minimum. A second one, with other random starts and twice the effort, moved 5 of 58 random cases' barriers by over 0.1 eV: one down by 0.4 eV (53%), and four up by 8 to 14%. Another learned potential led DFT to a barrier over 0.1 eV lower in 2 of 27 (by 4 to 5%), and to such a deeper minimum in 1 of 28 (by 7% of its binding). Cells about twice as large moved 10 barriers by 0.05 eV on average (1.5% of their mean, but 45% of the smallest), and their binding energies by up to 7%, though the cases that depend most on the k-mesh weren't among them. In 4 cases VASP, on the same structures, differed by up to 0.02 eV in the barrier (at most 8%) and up to 0.13 eV in the binding energy (29% of that one)."], "members": [{"member": "graphene", "note": "In r²SCAN+rVV10 the cell's moment is 3 μB at the upper landing and 1 at the top, so the barrier assumes that the spin changes freely on the way.", "r²SCAN+rVV10": 1.95, "HSE06+rVV10": 1.86, "rev-vdW-DF2": 1.58, "RPBE": 1.95}, {"member": "monolayer h-BN", "note": "In r²SCAN+rVV10 the cell's moment is 3 μB at the upper landing and 1 at the top, so the barrier assumes that the spin changes freely on the way.", "r²SCAN+rVV10": 2.12, "HSE06+rVV10": 2.05, "rev-vdW-DF2": 1.73, "RPBE": 1.95}], "agreement": {"margin": 0.1, "all methods": {"on_each_member's_sign": {"agree": 2, "disagree": 0}, "on_each_pair's_order": {"agree": 0, "disagree": 0, "too_close_to_tell": 1}}, "HSE06+rVV10 against r²SCAN+rVV10": {"on_each_member's_sign": {"agree": 2, "disagree": 0}, "on_each_pair's_order": {"agree": 1, "disagree": 0}, "mean_difference": -0.08, "mean_absolute_difference_as_percent_of_the_mean_size": 3.9, "mean_absolute_difference_in_changes_between_members_as_percent_of_their_mean_size": 11.8}, "rev-vdW-DF2 against r²SCAN+rVV10": {"on_each_member's_sign": {"agree": 2, "disagree": 0}, "on_each_pair's_order": {"agree": 1, "disagree": 0}, "mean_difference": -0.38, "mean_absolute_difference_as_percent_of_the_mean_size": 18.7, "mean_absolute_difference_in_changes_between_members_as_percent_of_their_mean_size": 11.8}, "RPBE against r²SCAN+rVV10": {"on_each_member's_sign": {"agree": 2, "disagree": 0}, "on_each_pair's_order": {"agree": 0, "disagree": 0, "too_close_to_tell": 1}, "mean_difference": -0.085, "mean_absolute_difference_as_percent_of_the_mean_size": 4.2, "mean_absolute_difference_in_changes_between_members_as_percent_of_their_mean_size": 100.0}}}, {"quantity": "the atom's binding energy in the deepest minimum that was found at the opening with the sheet's atoms in their places, from the free atom (positive where it binds), in eV", "methods_and_checks": ["Plane-wave PAW DFT in our DFT code, on a neutral, free-standing sheet. r²SCAN+rVV10 (in TaS₂ and NbS₂, rev-vdW-DF2) relaxed the minima and paths, which the learned potential PET-MAD-S 1.6 proposed, and the other functionals are single points at its structures. The barriers are unchecked, as we found no measured one for a metal's passage through a known opening. Against related measurements, mostly on supported sheets or bulk crystals, r²SCAN+rVV10 missed two of our marks. Taking a top under the free atom's energy plus 0.3 eV as passable, it gave 4 of 5 reported outcomes (3 of them inferred with DFT's help), but not the only one that was blocked, Au at bilayer silica. For K on graphene it gave a binding 46% (0.46 eV) stronger, and a height just over 7% lower, than those on graphite, against marks of 25% and 7%. It met our marks on 6 bond lengths in graphene's holes (1.2% off on average; 4 are EXAFS fits of N-doped carbon powders) and on adatoms' sites and magnetism (5 of 6 right, but not Co's site). The search can miss a lower path or minimum. A second one, with other random starts and twice the effort, moved 5 of 58 random cases' barriers by over 0.1 eV: one down by 0.4 eV (53%), and four up by 8 to 14%. Another learned potential led DFT to a barrier over 0.1 eV lower in 2 of 27 (by 4 to 5%), and to such a deeper minimum in 1 of 28 (by 7% of its binding). Cells about twice as large moved 10 barriers by 0.05 eV on average (1.5% of their mean, but 45% of the smallest), and their binding energies by up to 7%, though the cases that depend most on the k-mesh weren't among them. In 4 cases VASP, on the same structures, differed by up to 0.02 eV in the barrier (at most 8%) and up to 0.13 eV in the binding energy (29% of that one)."], "members": [{"member": "graphene", "r²SCAN+rVV10": 0.27, "HSE06+rVV10": 0.27, "rev-vdW-DF2": 0.26, "RPBE": -0.11}, {"member": "monolayer h-BN", "r²SCAN+rVV10": 0.22, "HSE06+rVV10": 0.22, "rev-vdW-DF2": 0.21, "RPBE": -0.11}], "agreement": {"margin": 0.1, "all methods": {"on_each_member's_sign": {"agree": 0, "disagree": 2}, "on_each_pair's_order": {"agree": 0, "disagree": 0, "too_close_to_tell": 1}}, "HSE06+rVV10 against r²SCAN+rVV10": {"on_each_member's_sign": {"agree": 2, "disagree": 0}, "on_each_pair's_order": {"agree": 0, "disagree": 0, "too_close_to_tell": 1}, "mean_difference": 0.0, "mean_absolute_difference_as_percent_of_the_mean_size": 0.0, "mean_absolute_difference_in_changes_between_members_as_percent_of_their_mean_size": null}, "rev-vdW-DF2 against r²SCAN+rVV10": {"on_each_member's_sign": {"agree": 2, "disagree": 0}, "on_each_pair's_order": {"agree": 0, "disagree": 0, "too_close_to_tell": 1}, "mean_difference": -0.01, "mean_absolute_difference_as_percent_of_the_mean_size": 4.1, "mean_absolute_difference_in_changes_between_members_as_percent_of_their_mean_size": null}, "RPBE against r²SCAN+rVV10": {"on_each_member's_sign": {"agree": 0, "disagree": 2}, "on_each_pair's_order": {"agree": 0, "disagree": 0, "too_close_to_tell": 1}, "mean_difference": -0.355, "mean_absolute_difference_as_percent_of_the_mean_size": 144.9, "mean_absolute_difference_in_changes_between_members_as_percent_of_their_mean_size": null}}}]}